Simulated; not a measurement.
{"formula": "Ba3SrMg2Si4O14", "space_group": "Cm", "property": "band gap under pressure", "method": {"name": "r²SCAN, from cells of slightly less and more volume with the shape and atoms relaxed, at 0 K", "program": "dft", "known_error": "In our tests of r²SCAN on nine mostly stiff crystals without moments, the gap's dE/d ln V was on average 1.0 eV from the measured one and its dE/dP 7 meV per GPa, though a soft crystal's error per GPa can be many times that."}, "notes": ["The remaining notes are on the crystal's structure and ground state.", "The gap in r²SCAN is typically 20 to 30% too narrow, by our tests."], "values": {"gap_slope_with_pressure_meV_per_GPa": 63.2, "gap_slope_with_log_volume_eV": -5.75, "least_direct_gap_slope_with_log_volume_eV": -5.5, "hydrostatic_bulk_modulus_GPa": 91.0}, "structure": {"cell": {"a": 11.496, "b": 11.617, "c": 5.345, "beta": 90.53}, "sites": [["Ba", "2a", 0, 0, 0], ["Ba", "4b", 0.1613, 0.3345, 0.9776], ["Sr", "2a", 0.3289, 0, 0.9949], ["Mg", "4b", 0.413, 0.2492, 0.4835], ["Si", "2a", 0.5185, 0, 0.4359], ["Si", "2a", 0.7974, 0, 0.4444], ["Si", "4b", 0.1694, 0.1354, 0.5338], ["O", "2a", 0.1695, 0, 0.6394], ["O", "2a", 0.5114, 0, 0.7358], ["O", "2a", 0.6583, 0, 0.3515], ["O", "2a", 0.8015, 0, 0.7447], ["O", "4b", 0.0522, 0.191, 0.6547], ["O", "4b", 0.173, 0.1354, 0.2332], ["O", "4b", 0.2819, 0.191, 0.6767], ["O", "4b", 0.3521, 0.3863, 0.3103], ["O", "4b", 0.4649, 0.1132, 0.2949]], "relaxed_in": "r²SCAN", "starting_structure": "a calculated one from the Materials Project"}, "ground_state": {"method": "r²SCAN", "program": "dft", "energy_above_hull_meV_per_atom": 1, "band_gap_eV": 5.22, "magnetic_order": "none"}, "notes_on_the_results": {"notes": ["With 2% less and more volume (steps of 0.02 in ln V), and the shape and atoms relaxed, the pressure changes by +1.89 and −1.74 GPa, which is a bulk modulus of 91.0 GPa. Each 1% of volume changes a by 0.30%, b by 0.31% and c by 0.39%, and the angles too.", "The r²SCAN gap changes by +113 meV when squeezed and by −117 meV when stretched, so dE/d ln V is −5.75 eV and dE/dP is 63.2 meV per GPa.", "The least direct gap changes by +107 meV when squeezed and by −113 meV when stretched, so its dE/d ln V is −5.50 eV and its dE/dP is 60.5 meV per GPa."]}, "run_times": {"this_property": ["r²SCAN relaxation in a fixed cell, 7 runs (24 atoms, 135 k-points): from 17 s (1 step) to 61 s (5 steps) on 16 vCPUs (AMD EPYC), summing to 5.2 min.", "r²SCAN single point with band energies, 3 runs (24 atoms, 24 k-points): from 14 s (bands at 28 k-points) to 19 s (bands at 50 k-points) on 16 vCPUs (AMD EPYC), summing to 50 s.", "Together these used 97 vCPU-minutes."]}}